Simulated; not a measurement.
{"formula": "Bi2WO6", "space_group": "C2/m", "property": "shifts of the vibrations at Γ with pressure", "method": {"name": "harmonic modes at Γ, from force constants by perturbation theory in r²SCAN, in cells with 2% less and more volume, with the shape and atoms relaxed", "program": "The DFT code, with our own scripts for the modes and their slopes", "known_error": "In our tests on 14 insulators without moments, half of 62 measured slopes, all under 10 cm⁻¹ per GPa, were met within 0.4, and nine in ten within 1.1."}, "notes": ["A Grüneisen parameter is −d ln ν/d ln V, and a slope is that times the frequency over the bulk modulus, both at zero pressure and 0 K.", "A line whose frequency is imaginary or zero is given no shift.", "Under 50 cm⁻¹ neither a Grüneisen parameter nor a slope counts as a value, since a small error in the forces can change them much.", "In our tests, two codes' Grüneisen parameters differed by up to 0.15 for lines above 170 cm⁻¹, and mostly by up to 0.4 for those from 90 to 150, and none under 90 was compared. For a line near 90 cm⁻¹ that pressure softens fast, they were −5.9 and −4.4.", "Polar modes are taken at their transverse frequencies.", "The cell's angles change too, so the axes' changes needn't add up to the volume's.", "A negative frequency is an imaginary one.", "The vibrations are calculated without spin–orbit coupling, which can shift them with such heavy atoms.", "The remaining notes are on the crystal's structure and ground state.", "A real form can lie above another if it is made at high pressure or temperature. DFT can also misrank two forms, as r²SCAN puts rutile above anatase, and hcp Co above bcc.", "With spin–orbit coupling a gap in r²SCAN is usually too narrow, so it needn't be nearer the real one than the gap without."], "caution": "Some of these results are doubtful; see the notes after them.", "values": {"highest_mode_slope_cm-1_per_GPa": null, "highest_mode_gruneisen_parameter": null, "least_gruneisen_parameter_of_modes_from_50_cm-1": null, "modes": [{"frequency_cm-1": -160, "symmetry": "Au", "allowed_in": "infrared", "gruneisen_parameter": null, "slope_cm-1_per_GPa": null, "kinetic_energy_and_motion": "O 80%, W 19%"}, {"frequency_cm-1": -89, "symmetry": "Bg", "allowed_in": "Raman", "gruneisen_parameter": null, "slope_cm-1_per_GPa": null, "kinetic_energy_and_motion": "W 89%"}, {"frequency_cm-1": 24, "symmetry": "Au", "allowed_in": "infrared", "gruneisen_parameter": null, "slope_cm-1_per_GPa": null, "kinetic_energy_and_motion": "W 51%, Bi 41%"}, {"frequency_cm-1": 40, "symmetry": "Bg", "allowed_in": "Raman", "gruneisen_parameter": null, "slope_cm-1_per_GPa": null, "kinetic_energy_and_motion": "Bi 99%"}, {"frequency_cm-1": 41, "symmetry": "Au", "allowed_in": "infrared", "gruneisen_parameter": null, "slope_cm-1_per_GPa": null, "kinetic_energy_and_motion": "Bi 96%"}, {"frequency_cm-1": 48, "symmetry": "Bg", "allowed_in": "Raman", "gruneisen_parameter": null, "slope_cm-1_per_GPa": null, "kinetic_energy_and_motion": "Bi 96%"}, {"frequency_cm-1": 48, "symmetry": "Bu", "allowed_in": "infrared", "gruneisen_parameter": null, "slope_cm-1_per_GPa": null, "kinetic_energy_and_motion": "Bi 44%, W 39%, O 17%"}, {"frequency_cm-1": 54, "symmetry": "Ag", "allowed_in": "Raman", "gruneisen_parameter": null, "slope_cm-1_per_GPa": null, "kinetic_energy_and_motion": "Bi 96%"}, {"frequency_cm-1": 70, "symmetry": "Bu", "allowed_in": "infrared", "gruneisen_parameter": null, "slope_cm-1_per_GPa": null, "kinetic_energy_and_motion": "Bi 85%"}, {"frequency_cm-1": 74, "symmetry": "Ag", "allowed_in": "Raman", "gruneisen_parameter": null, "slope_cm-1_per_GPa": null, "kinetic_energy_and_motion": "Bi 86%"}, {"frequency_cm-1": 79, "symmetry": "Bu", "allowed_in": "infrared", "gruneisen_parameter": null, "slope_cm-1_per_GPa": null, "kinetic_energy_and_motion": "Bi 42%, W 34%, O 23%"}, {"frequency_cm-1": 86, "symmetry": "Ag", "allowed_in": "Raman", "gruneisen_parameter": null, "slope_cm-1_per_GPa": null, "kinetic_energy_and_motion": "W 54%, O 35%"}, {"frequency_cm-1": 113, "symmetry": "Ag", "allowed_in": "Raman", "gruneisen_parameter": null, "slope_cm-1_per_GPa": null, "kinetic_energy_and_motion": "O 47%, W 29%, Bi 23%"}, {"frequency_cm-1": 129, "symmetry": "Bu", "allowed_in": "infrared", "gruneisen_parameter": null, "slope_cm-1_per_GPa": null, "kinetic_energy_and_motion": "Bi 82%"}, {"frequency_cm-1": 153, "symmetry": "Bg", "allowed_in": "Raman", "gruneisen_parameter": null, "slope_cm-1_per_GPa": null, "kinetic_energy_and_motion": "O 90%"}, {"frequency_cm-1": 155, "symmetry": "Ag", "allowed_in": "Raman", "gruneisen_parameter": null, "slope_cm-1_per_GPa": null, "kinetic_energy_and_motion": "Bi 86%"}, {"frequency_cm-1": 162, "symmetry": "Ag", "allowed_in": "Raman", "gruneisen_parameter": null, "slope_cm-1_per_GPa": null, "kinetic_energy_and_motion": "Bi 85%"}, {"frequency_cm-1": 184, "symmetry": "Ag", "allowed_in": "Raman", "gruneisen_parameter": null, "slope_cm-1_per_GPa": null, "kinetic_energy_and_motion": "W 52%, O 43%"}, {"frequency_cm-1": 187, "symmetry": "Bu", "allowed_in": "infrared", "gruneisen_parameter": null, "slope_cm-1_per_GPa": null, "kinetic_energy_and_motion": "O 90%"}, {"frequency_cm-1": 223, "symmetry": "Bg", "allowed_in": "Raman", "gruneisen_parameter": null, "slope_cm-1_per_GPa": null, "kinetic_energy_and_motion": "O 100%"}, {"frequency_cm-1": 234, "symmetry": "Bu", "allowed_in": "infrared", "gruneisen_parameter": null, "slope_cm-1_per_GPa": null, "kinetic_energy_and_motion": "O 93%"}, {"frequency_cm-1": 260, "symmetry": "Au", "allowed_in": "infrared", "gruneisen_parameter": null, "slope_cm-1_per_GPa": null, "kinetic_energy_and_motion": "O 99%"}, {"frequency_cm-1": 260, "symmetry": "Bu", "allowed_in": "infrared", "gruneisen_parameter": null, "slope_cm-1_per_GPa": null, "kinetic_energy_and_motion": "O 92%"}, {"frequency_cm-1": 265, "symmetry": "Ag", "allowed_in": "Raman", "gruneisen_parameter": null, "slope_cm-1_per_GPa": null, "kinetic_energy_and_motion": "O 96%"}, {"frequency_cm-1": 266, "symmetry": "Au", "allowed_in": "infrared", "gruneisen_parameter": null, "slope_cm-1_per_GPa": null, "kinetic_energy_and_motion": "O 100%"}, {"frequency_cm-1": 282, "symmetry": "Bu", "allowed_in": "infrared", "gruneisen_parameter": null, "slope_cm-1_per_GPa": null, "kinetic_energy_and_motion": "O 95%"}, {"frequency_cm-1": 285, "symmetry": "Bg", "allowed_in": "Raman", "gruneisen_parameter": null, "slope_cm-1_per_GPa": null, "kinetic_energy_and_motion": "O 99%"}, {"frequency_cm-1": 289, "symmetry": "Ag", "allowed_in": "Raman", "gruneisen_parameter": null, "slope_cm-1_per_GPa": null, "kinetic_energy_and_motion": "O 88%"}, {"frequency_cm-1": 309, "symmetry": "Au", "allowed_in": "infrared", "gruneisen_parameter": null, "slope_cm-1_per_GPa": null, "kinetic_energy_and_motion": "O 100%"}, {"frequency_cm-1": 317, "symmetry": "Ag", "allowed_in": "Raman", "gruneisen_parameter": null, "slope_cm-1_per_GPa": null, "kinetic_energy_and_motion": "O 98%"}, {"frequency_cm-1": 332, "symmetry": "Bu", "allowed_in": "infrared", "gruneisen_parameter": null, "slope_cm-1_per_GPa": null, "kinetic_energy_and_motion": "O 80%, W 19%"}, {"frequency_cm-1": 348, "symmetry": "Bu", "allowed_in": "infrared", "gruneisen_parameter": null, "slope_cm-1_per_GPa": null, "kinetic_energy_and_motion": "O 94%"}, {"frequency_cm-1": 367, "symmetry": "Bu", "allowed_in": "infrared", "gruneisen_parameter": null, "slope_cm-1_per_GPa": null, "kinetic_energy_and_motion": "O 88%"}, {"frequency_cm-1": 369, "symmetry": "Bg", "allowed_in": "Raman", "gruneisen_parameter": null, "slope_cm-1_per_GPa": null, "kinetic_energy_and_motion": "O 100%"}, {"frequency_cm-1": 375, "symmetry": "Ag", "allowed_in": "Raman", "gruneisen_parameter": null, "slope_cm-1_per_GPa": null, "kinetic_energy_and_motion": "O 92%"}, {"frequency_cm-1": 380, "symmetry": "Ag", "allowed_in": "Raman", "gruneisen_parameter": null, "slope_cm-1_per_GPa": null, "kinetic_energy_and_motion": "O 94%"}, {"frequency_cm-1": 384, "symmetry": "Au", "allowed_in": "infrared", "gruneisen_parameter": null, "slope_cm-1_per_GPa": null, "kinetic_energy_and_motion": "O 100%"}, {"frequency_cm-1": 422, "symmetry": "Ag", "allowed_in": "Raman", "gruneisen_parameter": null, "slope_cm-1_per_GPa": null, "kinetic_energy_and_motion": "O 99%"}, {"frequency_cm-1": 426, "symmetry": "Bg", "allowed_in": "Raman", "gruneisen_parameter": null, "slope_cm-1_per_GPa": null, "kinetic_energy_and_motion": "O 100%"}, {"frequency_cm-1": 433, "symmetry": "Bu", "allowed_in": "infrared", "gruneisen_parameter": null, "slope_cm-1_per_GPa": null, "kinetic_energy_and_motion": "O 96%"}, {"frequency_cm-1": 440, "symmetry": "Ag", "allowed_in": "Raman", "gruneisen_parameter": null, "slope_cm-1_per_GPa": null, "kinetic_energy_and_motion": "O 99%"}, {"frequency_cm-1": 456, "symmetry": "Bu", "allowed_in": "infrared", "gruneisen_parameter": null, "slope_cm-1_per_GPa": null, "kinetic_energy_and_motion": "O 97%"}, {"frequency_cm-1": 480, "symmetry": "Ag", "allowed_in": "Raman", "gruneisen_parameter": null, "slope_cm-1_per_GPa": null, "kinetic_energy_and_motion": "O 99%"}, {"frequency_cm-1": 604, "symmetry": "Bu", "allowed_in": "infrared", "gruneisen_parameter": null, "slope_cm-1_per_GPa": null, "kinetic_energy_and_motion": "O 93%; stretches W–O"}, {"frequency_cm-1": 611, "symmetry": "Bg", "allowed_in": "Raman", "gruneisen_parameter": null, "slope_cm-1_per_GPa": null, "kinetic_energy_and_motion": "O 100%; stretches W–O"}, {"frequency_cm-1": 616, "symmetry": "Ag", "allowed_in": "Raman", "gruneisen_parameter": null, "slope_cm-1_per_GPa": null, "kinetic_energy_and_motion": "O 97%; stretches W–O"}, {"frequency_cm-1": 628, "symmetry": "Au", "allowed_in": "infrared", "gruneisen_parameter": null, "slope_cm-1_per_GPa": null, "kinetic_energy_and_motion": "O 100%; stretches W–O"}, {"frequency_cm-1": 735, "symmetry": "Ag", "allowed_in": "Raman", "gruneisen_parameter": null, "slope_cm-1_per_GPa": null, "kinetic_energy_and_motion": "O 93%; stretches W–O"}, {"frequency_cm-1": 775, "symmetry": "Bu", "allowed_in": "infrared", "gruneisen_parameter": null, "slope_cm-1_per_GPa": null, "kinetic_energy_and_motion": "O 94%; stretches W–O"}, {"frequency_cm-1": 870, "symmetry": "Bu", "allowed_in": "infrared", "gruneisen_parameter": null, "slope_cm-1_per_GPa": null, "kinetic_energy_and_motion": "O 96%; stretches W–O"}, {"frequency_cm-1": 891, "symmetry": "Ag", "allowed_in": "Raman", "gruneisen_parameter": null, "slope_cm-1_per_GPa": null, "kinetic_energy_and_motion": "O 95%; stretches W–O"}], "bulk_modulus_GPa": 109, "percent_change_of_axes_for_1_percent_of_volume": {"a": 0.54, "b": 0.09, "c": 0.41}}, "structure": {"cell": {"a": 16.205, "b": 3.809, "c": 8.247, "beta": 102.09}, "sites": [["Bi", "4i", 0.167, 0, 0.07], ["Bi", "4i", 0.1798, 0, 0.6034], ["W", "4i", 0.4967, 0, 0.2961], ["O", "4i", 0.0062, 0, 0.6851], ["O", "4i", 0.2318, 0, 0.3647], ["O", "4i", 0.2526, 0, 0.8819], ["O", "4i", 0.3917, 0, 0.1615], ["O", "4i", 0.4219, 0, 0.4898], ["O", "4i", 0.4289, 0, 0.8329]], "relaxed_in": "r²SCAN", "starting_structure": "a calculated one from the Materials Project"}, "ground_state": {"method": "r²SCAN", "program": "dft", "energy_above_hull_meV_per_atom": 22, "magnetic_order": "none"}, "notes_on_the_results": {"notes": ["The line at 113 cm⁻¹ moves too unevenly on the two sides to have a single slope. Squeezing and stretching give Grüneisen parameters of 3.82 and 2.24. Any other figure for such a line is the mean of the two sides', and counts as no value.", "The line at 24 cm⁻¹ would turn imaginary within the range of volume, so its slope holds only close to the relaxed crystal.", "An imaginary frequency means that in r²SCAN the crystal would distort along that vibration. Moving the atoms along the vibration at 160i cm⁻¹ would lower the space group to C2.", "No shift counts as a value, since the structure is unstable as calculated.", "Its harmonic spectrum, by frozen waves, has a mode of 159i cm⁻¹ at Γ, so the crystal may distort at 0 K, and all of this is for the undistorted structure.", "The remaining notes are on the crystal's structure and ground state.", "The crystal lies 22 meV per atom above another structure of this formula, a measured one (COD 2108252) in space group Pca2_1.", "Without spin–orbit coupling, a wide gap in r²SCAN of an oxide of Bi is typically within about 10% of the measured edge of absorption."]}, "run_times": {"this_property": ["r²SCAN relaxation in a fixed cell, 7 runs (18 atoms, 160 k-points): from 21 s (4 steps) to 3.8 min (7 steps) on 16 vCPUs (Intel Xeon), summing to 8.7 min.", "r²SCAN DFPT Γ-point phonons with their ground state, 3 runs (18 atoms, 80 k-points): 51 to 55 s each on 16 vCPUs (AMD EPYC), summing to 2.6 min.", "Together these used 3.0 vCPU-hours."]}}